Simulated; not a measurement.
{"formula": "Cs4GeS4", "space_group": "P4_2/nmc", "property": "spin–orbit splittings at the band edges", "method": {"name": "r²SCAN with spin–orbit coupling", "program": "dft", "known_error": "In our tests on 11 semiconductors with no atom heavier than tellurium, r²SCAN's split-off energies were typically 5% under the measured ones (in Carrier and Wei, arXiv:cond-mat/0403409), while its gaps are usually too narrow, and its spin splittings have had only one test against measurement (Sakano et al., arXiv:1205.3005)."}, "notes": ["The bands, and so the gap, were made self-consistent with spin–orbit coupling, with no atom moved.", "The crystal has an inversion, which with time reversal keeps every level twofold, so no band's spins are split.", "Coordinates of k are in the reciprocal axes of the conventional cell.", "The remaining notes are on the crystal's structure and ground state.", "The gap in r²SCAN+rVV10 is typically 20 to 30% too narrow, by our tests."], "caution": "The crystal's structure or ground state is in some doubt; see the notes after the results.", "values": {"r²SCAN_gap_without_the_coupling_eV": 2.97, "r²SCAN_gap_with_the_coupling_eV": 2.93, "valence_top_at": "Γ", "conduction_bottom_at": "near k = (0, 0, 0.33)", "valence_spin_splitting_meV": 0, "valence_spin_splitting_coefficient_α_eV_Å": 0, "conduction_spin_splitting_meV": 0, "conduction_spin_splitting_coefficient_α_eV_Å": 0}, "structure": {"origin_choice": 2, "cell": {"a": 9.515, "c": 7.113}, "sites": [["Cs", "8g", 0.25, 0.0315, 0.597], ["Ge", "2a", 0.75, 0.25, 0.75], ["S", "8g", 0.25, 0.5546, 0.0767]], "relaxed_in": "r²SCAN+rVV10", "starting_structure": "a calculated one from the Alexandria database"}, "ground_state": {"method": "r²SCAN+rVV10", "program": "dft", "energy_above_hull_meV_per_atom": 16, "magnetic_order": "none"}, "notes_on_the_results": {"notes": ["Without the coupling, neither edge is a threefold level that lies clear of the other bands, so no split-off energy is given.", "The remaining notes are on the crystal's structure and ground state.", "The crystal lies 16 meV per atom above another structure of this formula, one built by analogy with a form of K₄GeS₄, in space group P-43n."]}, "run_times": {"this_property": ["r²SCAN single point, 2 runs (18 atoms): 13 s (16 k-points) and 15 s (72 k-points) on 4 vCPUs.", "r²SCAN single point with band energies, 2 runs (18 atoms, 16 k-points): 7 s (bands at 20 k-points) and 8 s (bands at 31 k-points) on 16 vCPUs (AMD EPYC).", "r²SCAN single point with band energies (18 atoms, 16 k-points, bands at 11 k-points): 14 s on 4 vCPUs (AMD EPYC).", "r²SCAN+SOC single point with band energies (18 atoms, 16 k-points, with a search for the band edges over many further k-points): 25 s on 16 vCPUs (Intel Xeon).", "Together these used 13 vCPU-minutes."]}}